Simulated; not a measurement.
{"formula": "AuNb4Te8", "space_group": "R-3m", "property": "orbital make-up of the electronic states", "method": {"name": "r²SCAN+rVV10, with Löwdin's projections of the states", "program": "our DFT code", "known_error": "In our tests on 61 crystals, our DFT code and VASP agreed within 0.05 eV on a centre and 1 point on a share nine times in ten, but another choice of orbitals often changes a share by 10 to 60% of itself, and typically moves a centre by 0.1 eV, or by 0.3 for an early metal's d and 0.7 for a metal's p."}, "notes": ["Our DFT code projects the states on free atoms' orbitals, made orthogonal by Löwdin's method, and our own script averages over energy, so counts and shares are approximate.", "A shell's centre is the mean energy of the middle 80% of its filled states, over all its element's atoms, and its marks are the means around their 10% and 90% points. Its count includes its share of the bonds, so a formally empty shell has one too.", "Energies are from the Fermi level, and states are counted down to −12 eV, or −17 for Nb 4d, Te 5s and Te 5p. A shell may have gaps between its marks, so its centre is a mean and needn't be a level. Weight in a distant band can pull a mark far out, and the centre too.", "Densities of states are of both spins, and are converged to about 5%, except beside narrow peaks and in dips. Those at the Fermi level are averaged over about 0.1 eV, so beside a steep edge they take in its tail.", "The rest of the states lies in shells that aren't named, such as most elements' outer s, or in no orbital, as between the atoms. Most metals' empty p shells aren't projected on, so their neighbours' counts and shares take in part of that weight.", "These states are calculated without spin–orbit coupling, which would split Au 5d and Te 5p."], "caution": "The crystal's structure or ground state is in some doubt; see the notes after the results.", "values": {"filled_shells": {"Au 5d": {"electrons_per_atom": 9.8, "centre_eV": -3.99, "lower_mark_eV": -5.2, "upper_mark_eV": -2.0}, "Nb 4d": {"electrons_per_atom": 4.3, "centre_eV": -2.52, "lower_mark_eV": null, "upper_mark_eV": -0.4}, "Te 5s": {"electrons_per_atom": 1.8, "centre_eV": -11.59, "lower_mark_eV": -12.5, "upper_mark_eV": -7.6}, "Te 5p": {"electrons_per_atom": 4.2, "centre_eV": -3.28, "lower_mark_eV": -5.3, "upper_mark_eV": -1.2}}, "states_at_the_fermi_level_per_eV_per_atom": 0.59, "mean_states_per_eV_per_atom_in_ranges_from_the_fermi_level": {"−1.5 to 0 eV": 0.56, "−0.3 to 0 eV": 0.6, "0 to 0.3 eV": 0.51, "0 to 1.5 eV": 0.63}, "shares_at_the_fermi_level_percent": {"Nb 4d": 65, "Te 5p": 27, "Au 5d": 2, "Te 5s": 1, "the rest": 5}, "states_at_the_fermi_level_per_eV_per_atom_of_its_element": {"Au 5d": 0.12, "Nb 4d": 1.24, "Te 5s": 0.012, "Te 5p": 0.26}}, "structure": {"cell": {"a": 7.347, "c": 23.03}, "sites": [["Au", "3a", 0, 0, 0], ["Nb", "3b", 0, 0, 0.5], ["Nb", "9d", 0.5, 0, 0.5], ["Te", "6c", 0, 0, 0.247], ["Te", "18h", 0.1657, 0.8343, 0.0871]], "relaxed_in": "r²SCAN+rVV10", "starting_structure": "a calculated one from the Alexandria database"}, "ground_state": {"method": "r²SCAN+rVV10", "program": "our DFT code", "energy_above_hull_meV_per_atom": 128, "magnetic_order": "ferromagnetic", "kind_of_order_is_decided_in_this_method": false}, "notes_on_the_results": {"notes": ["Part of Nb 4d lies far down, among the s bands, which pull its lower mark down to −6.9 eV, so that isn't given as a value.", "Within 1.5 eV of the Fermi level the density of states, per eV and atom and averaged over about 0.1 eV, is highest (1.07) at +1.45 eV. Within 1.5 eV of the Fermi level it is lowest (0.24) at +0.45 eV.", "The remaining notes are on the crystal's structure and ground state.", "The magnetic order is undecided, since the lowest states are too close to rank with confidence. DFT often gives a metal weak moments that the real one lacks, so this one's may not be real."]}, "run_times": {"this_property": ["Our DFT code, r²SCAN+rVV10 single point with density of states, 2 runs (13 atoms, 11×11×11 k-mesh for the density of states, spin-polarised): 2.7 min (6×6×6 k-mesh) and 2.8 min (9×9×9 k-mesh) on 16 vCPUs (Intel Xeon)."]}}